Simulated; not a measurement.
{"formula": "CsBaPdO3", "space_group": "C2/m", "property": "relaxed structure and formation energy", "method": {"name": "r²SCAN", "program": "dft", "known_error": "On oxides and halides in our tests, it missed measured formation enthalpies by 0.07 eV per atom and volumes by 1% on average. Its competing phases and elements may have used any of our builds. Put on one zero, their energies agreed within 0.13 meV per atom in nine of ten, but about one magnetic run in fifty ended in another state."}, "notes": ["A learned potential took the relaxation's first steps, and DFT finished it. No distortion of lower symmetry was looked for, except any that an order of spins or orbitals brings, so the crystal may be unstable against one.", "The hull is built from a list of measured and predicted phases of these elements, in the same method. Most of those were relaxed by a learned potential and then loosely by DFT, which in a few left the potential's cell as it was.", "In our tests the cohesive energies of 22 transition metals missed by 0.4 eV per atom on average, and a compound carries its elements' errors in proportion.", "A label such as O1 counts that element's sites, in the structure's order.", "The formation energy is relative to bcc Cs, bcc Ba, fcc Pd (ferromagnetic in r²SCAN, unlike the real metal; the moments lower that metal by about 10 meV per Pd atom) and O₂ molecules.", "Our list of phases has no other structure of this formula, so none was compared.", "Its gap is called direct or indirect in the zone of the magnetic cell, which is twice as large as the crystal's primitive cell and folds its bands.", "r²SCAN can choose the wrong magnetic order, or give one to a crystal that really has none."], "caution": "Some of these results are doubtful; see the notes after them.", "structure": {"cell": {"a": 14.257, "b": 4.057, "c": 8.422, "beta": 106.19}, "sites": [["Cs", "4i", 0.1423, 0, 0.0671], ["Ba", "4i", 0.1496, 0, 0.5789], ["Pd", "4i", 0.494, 0, 0.7189], ["O", "4i", 0.0055, 0, 0.3082], ["O", "4i", 0.351, 0, 0.6422], ["O", "4i", 0.3642, 0, 0.2135]], "relaxed_in": "r²SCAN", "before_relaxation": {"source": "a calculated one from the Alexandria database", "space_group": "C2/m", "cell": {"a": 14.474, "b": 4.087, "c": 8.585, "beta": 106.18}, "sites": [["Cs", "4i", 0.1427, 0, 0.0673], ["Ba", "4i", 0.1505, 0, 0.5792], ["Pd", "4i", 0.494, 0, 0.7185], ["O", "4i", 0.0058, 0, 0.3101], ["O", "4i", 0.3499, 0, 0.6416], ["O", "4i", 0.3631, 0, 0.2129]]}}, "values": {"formation_energy_eV_per_atom": -1.588, "energy_above_hull_meV_per_atom": 81, "cohesive_energy_eV_per_atom": 4.14, "band_gap_eV": 0.12, "gap_is_direct": false, "least_direct_gap_eV": 0.14, "density_g_per_cm3": 6.03, "volume_Å3_per_atom": 19.49, "magnetic_order": "antiferromagnetic", "kind_of_order_is_decided_in_this_method": true, "net_moment_μB_per_formula_unit": 0.0, "dimensions_of_bonding": 3, "is_polar": false, "nearest_neighbours_Å": {"Pd–O": 1.94, "Ba–O": 2.61, "Cs–O": 3.06}, "neighbours": {"Cs": "7 O at 3.06 to 3.27 Å", "Ba": "7 O at 2.61 to 2.77 Å", "Pd": "4 O (1 at 1.94, 1 at 1.96 and 2 at 2.04 Å) [PdO₄ square]", "O1": "2 Pd at 2.04 Å (167° apart), 2 Ba at 2.61 and 2.64 Å and 2 Cs at 3.18 and 3.27 Å", "O2": "1 Pd at 1.96 Å, 3 Ba (2 at 2.75 and 1 at 2.77 Å) and 2 Cs at 3.16 Å", "O3": "1 Pd at 1.94 Å, 2 Ba at 2.72 Å and 3 Cs (1 at 3.06 and 2 at 3.10 Å)"}, "shortest_distances_of_other_pairs_Å": {"Ba–Pd": 3.42, "Cs–Pd": 3.62, "Pd–Pd": 3.74, "Cs–Cs": 3.9}, "lowest_mixture_of_other_formulas": [{"formula": "Cs3Pd2O4", "space_group": "Cmcm", "share_of_atoms": 0.5, "formation_energy_eV_per_atom": -1.131, "structure_is_by_analogy": true}, {"formula": "Ba5Pd2O9", "space_group": "P321", "share_of_atoms": 0.296, "formation_energy_eV_per_atom": -2.133, "structure_is_by_analogy": true}, {"formula": "Ba4PdO6", "space_group": "R-3c", "share_of_atoms": 0.204, "formation_energy_eV_per_atom": -2.316, "structure_is_from": "the Materials Project"}], "energy_above_that_mixture_meV_per_atom": 81}, "notes_on_the_results": {"notes": ["Through its 7 O, Ba shares edges with 5 Ba and 4 Pd, and a corner with 1 Pd. Through its 4 O, Pd shares edges with 4 Ba, and corners with 1 Ba and 2 Pd (Pd–O–Pd 167°). That count leaves out Cs.", "In r²SCAN, a gap as narrow as this crystal's is often half the real one, or less."]}, "run_times": {"relaxation_and_ground_state": ["The learned potential PET-MAD, first guess at the structure, which DFT may not use (12 atoms): 23 s on 4 vCPUs (AMD EPYC).", "r²SCAN single point, 7 runs (12 atoms): from 9 s (96 k-points, light settings) to 99 s (96 k-points, spin-polarised, light settings) on 4 vCPUs (Intel Xeon), summing to 5.4 min.", "r²SCAN single point, 14 runs (spin-polarised): from 6 s (24 atoms, 48 k-points, light settings) to 91 s (24 atoms, 240 k-points) on 16 vCPUs, summing to 5.8 min.", "r²SCAN relaxation, 2 runs (spin-polarised): 50 s (12 atoms, 200 k-points, 8 steps) and 53 s (24 atoms, 96 k-points, 5 steps) on 16 vCPUs (Intel Xeon).", "r²SCAN single point with band energies, 4 runs (24 atoms, 240 k-points, spin-polarised): from 36 s (bands at 30 k-points) to 2.3 min (bands at 191 k-points) on 16 vCPUs, summing to 4.3 min.", "Together these used 3.5 vCPU-hours."]}}